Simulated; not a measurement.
{"property": "adsorption energy beyond DFT", "adsorbate": "SiCl4", "adsorbate_name": "silicon tetrachloride", "adsorbate_formula": "Cl4Si", "surface": "amorphous SiO₂ with 4.1 OH per nm²", "series": ["Adsorption of the chlorosilanes on amorphous SiO₂ with 4.1 OH per nm², changing the number of Cl", "Adsorption of the methylchlorosilanes on amorphous SiO₂ with 4.1 OH per nm², changing the number of Cl", "Adsorption of the compounds SiX4 on amorphous SiO₂ with 4.1 OH per nm², changing the ligands", "Adsorption of the compounds MCl4 on amorphous SiO₂ with 4.1 OH per nm², changing the central atom M", "Adsorption of SiCl4 on hydroxylated amorphous oxides, changing the oxide", "Adsorption of SiCl4 on hydroxylated SiO₂, changing its form and face", "Adsorption of SiCl4 on the metals, nitrides and oxides that meet in selective deposition, changing the surface", "Adsorption of SiCl4 on amorphous SiO₂, changing how the surface is ended"], "definition": "The energy of the slab with one adsorbate, less those of the relaxed clean slab and the free adsorbate, so that a negative one means binding. It has no zero-point, thermal or spin–orbit term.", "slab": "The slab was cut from a glass that the learned potential PET-MAD-S 1.6 quenched from the melt, and that r²SCAN+rVV10 relaxed to zero stress. Its lower part is held, and the cut bonds there are capped with H or OH. That potential chose which silanols to condense, and annealed the top, and r²SCAN+rVV10 then chose among several forms. Its cell has 60 O, 29 Si and 12 H, and one adsorbate on one side, which is 0.69 per nm².", "structures": "A value beyond DFT is from single points on r²SCAN+rVV10's lattice and structures, and not at its own minimum. The structure with the adsorbate is the lowest found in which it stays whole, from poses that learned potentials proposed. No atom of it is within bonding distance of the surface. It accepts 1 hydrogen bond.", "methods": {"RPA": "Exact exchange and the RPA's correlation on PBEsol's orbitals, with PAW, cutoffs of 570 eV for the orbitals and 200 eV for the response, and the DFT code's own corrections for that cutoff and for the mesh. It takes the whole slab, without spin, in a cell 22 Å high, with the Γ point, and the free adsorbate in a box. rSE adds renormalised single excitations.", "CCSD(T)-corrected": "The slab's value in RPA+rSE, plus CCSD(T)'s less RPA+rSE's on the slab's atoms that lie round the adsorbate, which are cut alike from the clean slab. With H on their 13 cut bonds they make a cluster of 3 separate pieces, H10O6Si5, H4O2Si and H2O. CCSD(T) is MP2, extrapolated from triple- and quadruple-zeta sets with half of the counterpoise correction, plus its difference from MP2 in the smaller set, with frozen cores, frozen natural orbitals and a tolerance of 1 meV. The sets are correlation-consistent, with diffuse functions on Cl and O. The cluster's RPA is extrapolated like its MP2, and its functionals take the larger set.", "the functionals": "Plane-wave PAW DFT, with a dipole correction and Gaussian smearing of 0.01 eV, extrapolated to none. r²SCAN+rVV10 relaxed the slabs at a cutoff of 570 eV with the Γ point. rev-vdW-DF2, RPBE-D3, HSE06-D3 and ωB97M-V are self-consistent single points on those structures, at 510 eV (570 for ωB97M-V). D3 is the dftd3 library's, with zero damping for RPBE and Becke–Johnson damping for HSE06. The free adsorbate is in a box, at Γ. The DFT code's cutoffs are the middle of a smooth edge, and its single points have its search for lower electronic states. The slab's runs have no spin, and that with the adsorbate was tested for a magnetic state."}, "known_errors": {"beyond DFT": "This sort of face and adsorbate is unchecked against measurements. Against 14 measured energies of small molecules on hydroxylated silica, CCSD(T)-corrected erred by 0.43 eV (79%) on average, nearly all by binding too strongly, which missed our marks; r²SCAN+rVV10 erred by 0.51 eV (95%) in the same cases. All but one set a powder against the best site of one patch of glass, which is a hollow or a strained Si. In tests of convergence alone, a finer mesh or a higher response cutoff moved the RPA by 0.01 eV (1%) on average. A larger cluster moved the corrected value by 0.01 eV (1%). It also keeps the difference between RPA+rSE in plane waves and in Gaussians, which was 0.02 eV (2%) on average and 0.09 eV at most.", "the functionals": "Against 14 measured energies of small molecules on hydroxylated silica, r²SCAN+rVV10 failed our check. It missed them by 0.51 eV on average (95% of their mean), mostly binding too strongly, and changes between like cases by 0.30 eV (326%). The other methods' errors in the energies were 83% in rev-vdW-DF2, 78% in RPBE-D3, 101% in HSE06-D3 and 93% in ωB97M-V. All but one of those cases set a powder against the best site of a small patch of glass, which has deep hollows and strained Si. They leave out additions across a Si–O bond, by a rule made after the first results. On quartz, the one crystal, r²SCAN+rVV10's error was 5%. None of those adsorbates had Cl or Si. In 76 adsorptions of molecules on silicon and, less often, its oxide and nitride, mostly weak ones, the mean differences from our values corrected to CCSD(T) were 8% (0.05 eV) for r²SCAN+rVV10, 10% for rev-vdW-DF2, 12% for ωB97M-V, 15% for RPBE-D3 and 17% for HSE06-D3. In 70 random cases, two searches that were at least as thorough as this one differed by over 0.05 eV in five (by up to 1.2 eV, or about 50%), and in a sixth only one of them found a minimum with the molecule whole. So a lower structure is missed in a few per cent or more. In 25 cases, 1.3 to 2 times the area moved the energy by 0.02 eV on average (1%), and 0.19 at most. In 27 cases on nine crystalline faces, a slab half as thick again moved it by 0.01 eV on average (1%) and 0.08 at most, but on rutile TiO₂(110) the thickness moved it by up to 0.3 eV (12%). "}, "notes": ["This is one patch of 1.5 nm² of one glass, whose sites differ from each other and from other patches'. It has strained small rings, and hollows about 5 Å deep.", "The energies here count from a higher, metastable form."], "adsorption_energy_eV": {"CCSD(T)-corrected": -0.53, "RPA+rSE": -0.56, "RPA": -0.45, "r²SCAN+rVV10": -0.6, "rev-vdW-DF2": -0.56, "RPBE-D3": -0.6, "HSE06-D3": -0.78, "ωB97M-V": -0.65}, "agreement": "All the methods agree on the sign.", "by_how_much_each_binds_more_than_that_CCSD(T)_value_percent": {"RPA+rSE": 6, "RPA": -15, "r²SCAN+rVV10": 13, "rev-vdW-DF2": 6, "RPBE-D3": 13, "HSE06-D3": 47, "ωB97M-V": 23}, "parts_of_RPA+rSE_eV": {"without_correlation": 0.46, "RPA_correlation": -0.91, "single_excitations": -0.11}, "the_cluster": {"adsorption_energy_on_it_alone_eV": {"r²SCAN+rVV10": -0.34, "ωB97M-V": -0.34, "Hartree–Fock": 0.29, "MP2": -0.33, "RPA": -0.23, "RPA+rSE": -0.34, "CCSD(T)": -0.31}, "the_slab's_CCSD(T)_value_with_r²SCAN+rVV10_in_place_of_RPA+rSE_eV": -0.57, "whole_counterpoise_correction_of_extrapolated_MP2_eV": 0.016, "largest_T1_diagnostic": 0.012, "structure": {"about": "In Å, with z along the outward normal. The cluster's last 13 H are its caps.", "adsorbate": ["Si 0.00 0.00 0.00", "Cl 1.17 0.29 -1.62", "Cl -1.66 -1.06 -0.53", "Cl 0.99 -1.03 1.41", "Cl -0.62 1.79 0.73"], "cluster": ["Si -1.99 -0.78 -4.50", "Si -1.28 -3.81 -4.02", "O -1.34 -2.17 -3.94", "O -1.60 0.49 -3.54", "Si -2.12 2.04 -3.43", "O 3.86 -1.34 -2.64", "O -3.63 2.05 -2.82", "Si 4.11 -2.25 -1.29", "Si -2.11 4.36 -1.80", "Si -4.14 2.51 -1.33", "O -3.15 3.68 -0.75", "O -1.32 3.08 -2.45", "O -4.09 -3.16 -0.41", "H -4.18 -3.73 0.36", "O 4.08 -1.35 0.02", "H 4.29 -0.40 -0.10", "O -4.22 1.23 -0.33", "H -3.47 0.62 -0.24", "H -1.53 -0.53 -5.89", "H -3.47 -0.81 -4.60", "H -0.83 -4.27 -5.36", "H -2.66 -4.30 -3.81", "H -0.43 -4.45 -2.99", "H -1.91 2.65 -4.76", "H 4.14 -1.53 -3.54", "H 3.03 -3.27 -1.21", "H 5.32 -3.10 -1.36", "H -2.96 5.15 -2.73", "H -1.09 5.32 -1.32", "H -5.53 3.05 -1.40", "H -4.65 -3.31 -1.17"]}}, "run_times": ["r²SCAN+rVV10 and ωB97M-V on capped clusters or the free adsorbate, in a quadruple-zeta basis, in the DFT code (36 atoms): 10 s on one H200.", "r²SCAN+rVV10 and ωB97M-V on capped clusters or the free adsorbate, in a quadruple-zeta basis, in the DFT code (5 atoms): 4 s on 16 vCPUs (AMD EPYC).", "MP2 on capped clusters or the adsorbate, in triple- and quadruple-zeta bases, in the DFT code (36 atoms): 77 s on one H200.", "MP2 on capped clusters or the adsorbate, in triple- and quadruple-zeta bases, in the DFT code (5 atoms): 5 s on 16 vCPUs (AMD EPYC).", "the RPA on PBEsol's orbitals, for capped clusters or the adsorbate, in triple- and quadruple-zeta bases, in the DFT code (36 atoms): 90 s on one H200.", "the RPA on PBEsol's orbitals, for capped clusters or the adsorbate, in triple- and quadruple-zeta bases, in the DFT code (5 atoms): 8 s on 16 vCPUs (AMD EPYC).", "CCSD(T) on capped clusters or the free adsorbate, in a triple-zeta basis, in the DFT code (36 atoms): 31 s on one H200.", "CCSD(T) on capped clusters or the free adsorbate, in a triple-zeta basis, in the DFT code (5 atoms): 9 s on 16 vCPUs (AMD EPYC).", "the RPA on PBEsol's orbitals, in the DFT code, 2 runs (101 to 106 atoms): 60 to 61 s each on one H200.", "the RPA on PBEsol's orbitals, for the free adsorbate, in the DFT code (5 atoms): 21 s on one H100."]}